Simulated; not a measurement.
{"formula": "AlNb(PO4)2(SO4)", "space_group": "Cc", "property": "lattice thermal conductivity", "of": {"temperature_K": 600}, "method": {"name": "the phonons' Boltzmann equation with three-phonon, four-phonon and isotope scattering, and wave-like tunnelling between branches, on forces from r²SCAN", "program": "The DFT code, phono3py 4.13 and FourPhonon 1.3, with our own scripts for the force constants", "known_error": "In our tests near 300 K, some in PBEsol, crystals that were too anharmonic for this method or had imaginary modes came out at 0.3 to 4 times the measured value."}, "notes": ["The crystal is taken as perfectly ordered, and any mixing of its elements on one kind of site, as in a solid solution, would usually lower the conductivity, and greatly if their masses differ widely.", "An element's sites are numbered in the order in which the structure lists them.", "Wavevectors q are in the reciprocal axes of the conventional cell.", "The remaining notes are on the crystal's structure and ground state.", "In a wide-gap oxide of Ti, V, Nb, Ta, Mo or W, the gap in r²SCAN is typically 0 to 15% below the measured edge of absorption, by our tests."], "caution": "Some of these results are doubtful; see the notes after them.", "values": {"conductivity_W_per_m_K": null}, "structure": {"cell": {"a": 14.722, "b": 8.479, "c": 8.765, "beta": 124.47}, "sites": [["Al", "4a", -0.0026, 0.2478, -0.002], ["Nb", "4a", 0.2176, 0.2592, 0.6487], ["P", "4a", 0.0933, 0.4697, 0.8117], ["P", "4a", 0.4683, 0.4089, 0.8061], ["S", "4a", 0.2544, 0.1172, 0.3186], ["O", "4a", 0.03, 0.3687, 0.8588], ["O", "4a", 0.0249, 0.424, 0.1487], ["O", "4a", 0.0722, 0.1715, 0.4751], ["O", "4a", 0.1521, 0.1809, 0.1623], ["O", "4a", 0.1691, 0.3624, 0.7813], ["O", "4a", 0.1816, 0.4327, 0.4846], ["O", "4a", 0.2637, 0.1347, 0.4945], ["O", "4a", 0.2588, 0.0573, 0.7973], ["O", "4a", 0.3463, 0.1906, 0.3277], ["O", "4a", 0.3689, 0.3286, 0.7967], ["O", "4a", 0.4701, 0.4187, 0.3423], ["O", "4a", 0.4607, 0.3735, 0.6314]], "relaxed_in": "r²SCAN", "starting_structure": "a calculated one from the Materials Project"}, "ground_state": {"method": "r²SCAN", "program": "dft", "energy_above_hull_meV_per_atom": 20, "magnetic_order": "none"}, "notes_on_the_results": {"notes": ["The conductivity isn't settled, since the calculation gives its phonons a mean width of 17.5% of their frequencies, counting none as over 100%, which is too wide for the method, whose limit is 8%. That width may be the method's error, since the crystal has stiff bonds, with phonons up to 1356 cm⁻¹, and where such bonds swing, as in a molecular ion, this method can overstate four-phonon scattering. Without four-phonon scattering, whose calculated rates are unsure once they are so high, the mean width would be 7.0%. The fitted force constants give no imaginary phonon.", "The solution itself came to 1.38 W/(m K), as a mean over directions. That and the figures below may be far off, and count as no values. In our tests, crystals that were too anharmonic mostly came out at 0.4 to 0.9 times their measured conductivities, but CuI at 4 times. The force constants were fitted to the forces in 142 randomly displaced supercells, with Born charges found by perturbation theory with r²SCAN.", "By direction, the solution came to 1.41 W/(m K) along a, 1.40 along b and 1.43 along c, and its principal values are 1.27, 1.40 and 1.46. The lowest lies 24° from the normal to b and c.", "The heat capacity is 2.64 MJ/(m³ K). In displacements as large as classical thermal motion's, the cubic forces are 17% of the harmonic ones. The strongest bonds set that figure, which says little of a loosely held atom. Over all the modes, most of which carry little heat, the phonons' widths are on average 17.5% of their frequencies, and would be 7.0% without four-phonon scattering. Four-phonon collisions make 39% of the scattering of those that carry the heat.", "Half of the heat is carried by phonons below 228 cm⁻¹, and nine tenths below 644, in a spectrum that reaches 1356 and whose widest gap runs from 685 to 849. Half is carried by free paths of over 0.31 nm, in modes that hold 10% of the heat capacity. Half is carried by phonons that are faster than 1.6 km/s, and half by those that live longer than 0.23 ps. These medians follow whichever modes still carry the heat, so more scattering can raise them.", "By frequency, in steps of 100 cm⁻¹ from zero, the shares of the heat are 26, 18, 16, 10, 8, 9, 4, 0, 1 and 4%, with 4% above 1000. By branch, counted from the lowest at each wavevector, the first 6 carry 4, 7, 4, 4, 3 and 3%, and the other 96 together 75%.", "These are the 8 modes with the largest shares of the heat on this mesh of 150 wavevectors, each with its number of equivalent wavevectors, its frequency, speed and lifetime, and their joint share: branch 2 at q = (0, 0, 1/5), ×2, 36 cm⁻¹, 5.0 km/s, 0.82 ps, 2.6%; branch 4 at q = (0, 0, 1/5), ×2, 44 cm⁻¹, 5.5 km/s, 0.65 ps, 2.5%; branch 1 at q = (1/3, 0, −1/5), ×2, 30 cm⁻¹, 4.1 km/s, 0.90 ps, 1.9%; branch 2 at q = (0, 1/5, 0), ×2, 34 cm⁻¹, 4.4 km/s, 0.41 ps, 1.0%; branch 2 at q = (1/3, 0, 0), ×2, 33 cm⁻¹, 3.4 km/s, 0.54 ps, 0.8%; branch 2 at q = (1/3, 0, −2/5), ×2, 43 cm⁻¹, 3.1 km/s, 0.82 ps, 0.7%; branch 3 at q = (0, 0, 1/5), ×2, 40 cm⁻¹, 3.9 km/s, 0.31 ps, 0.6%; branch 2 at q = (1/3, 1/5, −1/5), ×4, 47 cm⁻¹, 2.9 km/s, 0.26 ps, 0.5%. The modes nearest Γ also stand for the longer waves that the mesh misses, so their shares, and those of the lowest frequencies, depend on the mesh. The four-phonon rates are sampled at random, so the lifetime and share of a mode that is scattered mostly that way can be far off.", "It would be 16% higher without four-phonon scattering, the same with one isotope of each element, and the same by relaxation times, which treat every collision as resisting the flow. Tunnelling between modes gives 87% of it, or 1.2 W/(m K), which is left out of the shares of the heat above. In grains of 100 nm, whose walls scatter every phonon, it is 1.38 W/(m K), or 100% as much. That includes 1.2 W/(m K) of tunnelling, which was calculated again with the walls' scattering added to the modes' widths. Of the heat in those grains, tunnelling aside, half is carried below 229 cm⁻¹ and nine tenths below 644, and the lowest three branches carry 15%. Tunnelling isn't calculated again for the mean values without four-phonon scattering and with one isotope of each element, but is held at 1.2 W/(m K).", "By the fitted force constants, the lowest optical mode at Γ is 8 cm⁻¹, with 98% of its kinetic energy on O (16% on O8 and 12% on O9); and the lowest mode of the waves that double the cell, at q = (1/2, 1/2, 0), is 17 cm⁻¹, with 80% of its kinetic energy on O (14% on O1 and 12% on O6) and 10% on P. Under 40 cm⁻¹ the fit can be off by tens of cm⁻¹, and can hide a weak instability. A mode can be low because its atoms are heavy, so these shares needn't show which atom is held most loosely.", "At 600 K its phonons are strongly damped. Heat then also shifts their frequencies, which is left out, and can change the value by a third or more. The widths and the four-phonon share may be too high, and the conductivity too low, since the crystal has stiff bonds, with phonons up to 1356 cm⁻¹, and where such bonds swing, as in a molecular ion, this method can overstate four-phonon scattering.", "In its harmonic spectrum, by frozen waves, a mode at Γ or on the zone's boundary is too soft, beside the calculation's noise, to be sure of its frequency or that it's real."]}, "run_times": {"this_property": ["Drawing of randomly displaced supercells: 9 s on 4 vCPUs (Intel Xeon).", "r²SCAN single point, 146 runs: from 5 s (102 atoms, 2 k-points) to 71 s (136 atoms, 2×2×2 k-mesh) on 16 vCPUs, summing to 48 min.", "r²SCAN DFPT permittivity and Born charges with their ground state (34 atoms, 3×3×3 k-mesh, further k-points of its own for the field's response): 23 s on 16 vCPUs (AMD EPYC).", "phono3py and FourPhonon, phonon Boltzmann transport with three-phonon scattering and randomly sampled four-phonon processes, after a fit of force constants to given forces (34 atoms, 150 three-phonon q-points): 31 min on 32 vCPUs (AMD EPYC).", "Together these used 30 vCPU-hours."]}}